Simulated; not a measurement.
{"step": "CH3OH* → CH3O* + H*", "covered_by": "CO*, 10 in the cell, or 9.0 a nm²", "face": "Mo(321)", "about": "Part of a network of reactions for the thermal atomic layer deposition of Mo on itself. The slab was cut from the crystal at rev-vdW-DF2's lattice (a = 3.149 Å), and is 8.2 Å thick, with its lowest 45% of atoms held. It has narrow (110) terraces, between close-packed steps. In rev-vdW-DF2's tests of this slab with Cl, CO and an adatom, a finer k-mesh than the energies' moved an energy of adsorption by up to 0.02 eV (0.9%), a wider cell (where the site was the same) by 0.010 eV (0.5%), and more held layers by 0.007 eV (0.4%), where the percentages are of those energies' mean size.", "method": "Plane-wave PAW DFT in our DFT code. rev-vdW-DF2 made the structures and vibrations, from starts that learned potentials proposed, and r²SCAN+rVV10, optB88-vdW and RPBE are single points on those structures. optB88-vdW is close kin to rev-vdW-DF2, so their agreement shows little. RPBE has no dispersion, so it binds large fragments too weakly, to the slab and to each other. A star marks what is adsorbed. Energies are electronic, with no zero-point energy unless they say so. PET-MAD ran with D3 dispersion. The slab is Mo66, with its lowest 30 atoms held, in a cell of 1.11 nm² by 25 Å, with a dipole correction. Its k-mesh is 2×2 shifted for structures and 3×3 for energies, which are extrapolated from a Gaussian smearing of 0.2 eV. Each energy had a search for lower electronic states. rev-vdW-DF2's also tested for a magnet, and the other methods have spin only where it found one. In a bond or a structure the slab's atoms are marked (s) and the layer's (l), and z is from the slab's highest atom under the layer alone. Atoms count as bonded within 1.22 times the sum of their covalent radii plus 0.1 Å, and hollows of different stacking aren't told apart. Wavenumbers are with the slab held still, so by the reduced mass the stretch of a bond to one of its atoms is too low, by up to about half where that atom is much the lighter. The layer is held still too, so the stretch of a heavy atom's bond to one of its light atoms can be several times too low. The layer's copies are spectators, and whatever the equation names is added to them. Every structure has that same count, which stay whole on the slab but are arranged anew, and its energy is taken against the layer alone, as its own search arranged it, which needn't be the lowest way. What is added can squeeze the spectators into the rest of a small cell, which can cost more than on a wide face at this coverage. Only a metal atom that is added, bare or in a complex, may bond to spectators, and not if one of its ligands is their like. Any other bond to one counts as another species, and so as another step. Whether such a layer would form, or last at a process's temperature, isn't tested here. Each reactant and product is at its lowest found, in a cell of its own with the whole layer.", "the_layer_alone_in_rev-vdW-DF2": {"copies_by_their_bonds": {"C to 4 Mo; O to 1 Mo": 3, "C to 3 Mo; O to 2 Mo": 2, "C to 1 Mo": 2, "C to 2 Mo; O to 1 Mo": 1, "C to 3 Mo": 1, "C to 3 Mo; O to 1 Mo": 1}}, "search": "The learned potential PET-MAD began 18 scans and 40 guesses with the bonds half made, tried tops in 64 further arrangements of the spectators, and refined the lowest. DFT tried 3 of its lowest paths, and a lower one may exist. Moves between sites, of the spectators too, are taken to be faster than the step.", "known_errors": ["Against 15 barriers of small molecules on Ru, Rh, Ir and NiAl, derived from measurements (three are those of functionals that match molecular beams, one of them RPBE), the mean absolute error was 0.41 eV (46% of the mean size) in rev-vdW-DF2, 0.50 (55%) in r²SCAN+rVV10, 0.35 (39%) in optB88-vdW and 0.16 (18%) in RPBE. On average rev-vdW-DF2 put the 7 from the gas 0.56 eV (77%) too low, the 5 splittings on the surface 0.29 eV (31%) too low and the 3 recombinations 0.28 eV (22%) too high. In rev-vdW-DF2, 29 differences between them of over 0.2 eV (0.87 on average) were 58% off, and 86% had the right sign. So rev-vdW-DF2 missed our pass mark (0.2 eV and 25%, with differences under 50% off and 85% right in sign). RPBE met it. Trends between faces are barely tested. No measured case had a halogen, a precursor or a large ligand, or was on Mo or a silicide.", "That check is of clean faces. Among spectators only two values were checked, water's binding among O on Ru and CO's barrier to burning among O on Rh (with 0.44 of a layer, against the measured 0.5), and the mean absolute error was 0.18 eV (20% of the mean size) in rev-vdW-DF2, 0.33 (37%) in r²SCAN+rVV10, 0.18 (21%) in optB88-vdW and 0.27 (30%) in RPBE. These are too few for a pass.", "A lower arrangement may exist. A fragment that is no step's reactant has seldom had such a start.", "Of 161 random states and tops on covered faces, a search twice as long from another seed found one lower by over 0.1 eV for 29 (18%), by 1.12 eV at most, and only a higher one for 25. It found one for 1 of the 2 that had none.", "In 14 random cases with no spin in the narrower cells, VASP's r²SCAN+rVV10 gave the saddles' heights over their two ends within 0.008 eV of this program's on average (1.0% of their mean size), and 0.04 eV at worst."], "outcome": "The top is a saddle that was converged on DFT's forces, with a negative curvature along its mode. DFT relaxations from its two sides gave the structures before and after it. Those could stop at 0.05 eV/Å, so either may be a shelf and no true minimum.", "top_above_the_reactants_eV": {"covered": {"rev-vdW-DF2": 0.75, "r²SCAN+rVV10": 0.79, "optB88-vdW": 0.81, "RPBE": 0.82, "range": "0.07 eV, 9% of their mean size (0.06 eV without RPBE)"}, "clean": {"rev-vdW-DF2": 0.3, "r²SCAN+rVV10": 0.37, "optB88-vdW": 0.32, "RPBE": 0.43}}, "top_above_the_free_molecule_eV": {"covered": {"r²SCAN+rVV10": -0.38, "optB88-vdW": -0.41, "RPBE": 0.55, "signs": "differ, but only by RPBE's"}, "clean": {"rev-vdW-DF2": -0.74, "r²SCAN+rVV10": -0.83, "optB88-vdW": -0.73, "RPBE": -0.03}}, "top_above_the_products_eV": {"covered": {"rev-vdW-DF2": 1.54, "r²SCAN+rVV10": 1.77, "optB88-vdW": 1.6, "RPBE": 1.43, "range": "0.34 eV, 21% of their mean size (0.23 eV without RPBE)"}, "clean": {"rev-vdW-DF2": 2.03, "r²SCAN+rVV10": 2.23, "optB88-vdW": 2.09, "RPBE": 2.12}}, "reaction_energy_eV": {"covered": {"rev-vdW-DF2": -0.79, "r²SCAN+rVV10": -0.98, "optB88-vdW": -0.78, "RPBE": -0.61, "range": "0.37 eV, 47% of their mean size (0.20 eV without RPBE)", "signs": "agree"}, "clean": {"rev-vdW-DF2": -1.73, "r²SCAN+rVV10": -1.87, "optB88-vdW": -1.78, "RPBE": -1.7}}, "rise_of_the_top_from_the_clean_face_eV": {"r²SCAN+rVV10": 0.45, "optB88-vdW": 0.32, "RPBE": 0.58, "signs": "agree"}, "rates": {"about": "By transition-state theory, at kT/h over the highest in free energy of the top and the two sides, with no tunnelling, diffusion or count of equivalent paths. Where two fragments meet, a constant is per site, and is to be multiplied by both coverages. The adsorbate's atoms vibrate harmonically on a rigid slab, with imaginary modes and those under 50 cm⁻¹ raised to that, which understates the entropy of what is loosely bound. They leave out the layer's own vibrations and the entropy of its arrangements.", "°C": [200, 300, 400], "forward": {"rev-vdW-DF2_zero_point_change_to_the_top_eV": -0.19, "rev-vdW-DF2_prefactor_over_the_top_at_300_°C_per_s": "8.9e+12", "log10_rate_constant_per_s": {"rev-vdW-DF2": [6.9, 8.1, 8.9], "r²SCAN+rVV10": [6.4, 7.6, 8.5], "optB88-vdW": [6.2, 7.5, 8.4], "RPBE": [6.2, 7.4, 8.3], "range": [0.7, 0.7, 0.6], "range_without_RPBE": [0.7, 0.6, 0.5]}}, "backward": {"rev-vdW-DF2_zero_point_change_to_the_top_eV": -0.08, "rev-vdW-DF2_prefactor_over_the_top_at_300_°C_per_s": "3.6e+13", "log10_rate_constant_per_s": {"rev-vdW-DF2": [-2.0, 0.8, 2.7], "r²SCAN+rVV10": [-4.5, -1.3, 1.0], "optB88-vdW": [-2.7, 0.2, 2.3], "RPBE": [-0.9, 1.7, 3.5], "range": [3.6, 3.0, 2.5], "range_without_RPBE": [2.5, 2.1, 1.7]}}, "from_the_gas": {"about": "Of an ideal gas that is trapped at every collision, and then either leaves or takes this step, on 15 sites a nm². It assumes a free way to where the path begins, which may be a ready hole in the layer, so the real chance may be orders of magnitude lower.", "collisions_per_site_and_s_at_10_Pa": [14000.0, 13000.0, 12000.0], "log10_chance_per_collision_if_the_way_in_is_free": {"rev-vdW-DF2": [0.0, 0.0, -0.2], "r²SCAN+rVV10": [0.0, -0.1], "optB88-vdW": [0.0, -0.1, -0.2], "RPBE": [-8.7, -7.8, -7.1], "range_without_RPBE": [0.0, 0.1, 0.1]}}}, "in_rev-vdW-DF2": {"apart": {"CH3OH*": "O to 1 Mo", "CH3O*": "O to 3 Mo", "H*": "H to 3 Mo"}, "along_the_path": {"before": {"eV_against_the_top_on_the_structures_mesh": -0.51, "parting_O5–H6_Å": 0.98, "bonded": "O to 2 Mo"}, "top": {"eV_against_the_top_on_the_structures_mesh": 0.0, "parting_O5–H6_Å": 1.25, "bonded": "O to 2 Mo; H to 1 Mo"}, "after": {"eV_against_the_top_on_the_structures_mesh": -1.23, "parting_O5–H6_Å": 2.26, "bonded": "O to 2 Mo; H to 3 Mo"}}, "at_the_top": {"bonds_to_the_slab_Å": {"O5–Mo(s)": [2.18, 2.31], "H6–Mo(s)": [2.12]}, "own_bonds_Å": {"C1–H2": 1.1, "C1–H3": 1.1, "C1–H4": 1.1, "C1–O5": 1.46, "O5–H6": 1.25}, "bader_charge_e": -0.28, "bader_charges_e": {"C1": 0.4, "H2": 0.05, "H3": 0.07, "H4": 0.07, "O5": -1.05, "H6": 0.17}, "work_function_eV": {"the_layer_alone": 5.98, "with_it": 5.48}, "wavenumbers_cm-1": "1326i 90 112 127 228 280 357 799 905 1110 1125 1248 1403 1427 1441 2961 3053 3062", "to_the_nearest_spectators_Å": ["O5–O(l) 2.88", "H2–O(l) 2.90", "O5–C(l) 2.93"], "structure_Å": "C1 0.00 0.00 2.78; H2 0.42 -0.97 3.08; H3 0.70 0.81 3.00; H4 -0.97 0.17 3.27; O5 -0.24 -0.02 1.34; H6 -0.39 -1.10 0.73; Mo(s) -0.70 1.64 -0.19; Mo(s) 1.25 -0.18 -0.24; O(l) 2.36 1.16 0.99; O(l) 1.40 -3.54 2.15; C(l) -2.58 1.71 1.01"}}, "doubts": ["The barrier to getting through the layer from the gas has no estimate here, and may be what limits this step."], "run_times": ["a search for a fragment's layers with the learned potential PET-MAD (110 atoms): 4,876 s on 16 vCPUs (AMD EPYC).", "anneals by molecular dynamics, and relaxations with a learned potential, and not DFT (86 atoms): 76 s on one shared H100.", "relaxations with a learned potential, and not DFT (86 atoms): 1 s on one shared H100.", "rev-vdW-DF2 relaxation of a slab in our DFT code, 5 runs (86 atoms): 159 to 619 s each on 16 vCPUs (AMD EPYC, Intel Xeon).", "rev-vdW-DF2 single point on a slab in our DFT code, with a search for lower electronic states, 3 runs (86 to 92 atoms): 34 to 477 s each on 16 vCPUs (AMD EPYC, Intel Xeon).", "a search for a fragment's poses with the learned potential PET-MAD (72 atoms): 202 s on 16 vCPUs (Intel Xeon).", "a search for a step's saddles with the learned potential PET-MAD, 2 runs (72 to 92 atoms): 1,369 to 1,815 s each on 16 vCPUs (AMD EPYC, Intel Xeon).", "a search for a fragment's poses among spectators with the learned potential PET-MAD (92 atoms): 814 s on 16 vCPUs (AMD EPYC).", "rev-vdW-DF2 search for a saddle and its ends in our DFT code, with the learned potential PET-MAD choosing the steps (92 atoms): 2,427 s on 16 vCPUs (Intel Xeon).", "r²SCAN+rVV10 single point on a slab in our DFT code, with a search for lower electronic states, 2 runs (86 to 92 atoms): 206 to 660 s each on 16 vCPUs (AMD EPYC, Intel Xeon).", "optB88-vdW single point on a slab in our DFT code, with a search for lower electronic states, 2 runs (86 to 92 atoms): 91 to 176 s each on 16 vCPUs (AMD EPYC, Intel Xeon).", "RPBE single point on a slab in our DFT code, with a search for lower electronic states, 2 runs (86 to 92 atoms): 72 s each on 16 vCPUs (AMD EPYC, Intel Xeon).", "rev-vdW-DF2 force constants of an adsorbate by finite differences in our DFT code (92 atoms): 1,978 s on 16 vCPUs (Intel Xeon)."]}